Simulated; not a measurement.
{"formula": "Sc6Ge2PTe3", "space_group": "C2/m", "property": "Bader charges", "method": {"name": "r²SCAN, with Bader's analysis of the density", "program": "our DFT code", "known_error": "In our tests on over 100 crystals, our DFT code's and VASP's mean charges of an element differed by 0.01 e in the median, and by about 0.3 e at most, in perchlorates, where our DFT code's match a calculation with all the electrons."}, "notes": ["A Bader charge is not an oxidation state: in a salt it's usually smaller, and in an alloy it also counts how the atoms share the space.", "Our own script averages the atoms' charges, and gives any maximum of the density on a bond between two like atoms of a non-metal or metalloid to those atoms.", "Electrons between the atoms, as in an electride, count as an atom's unless the density has a maximum there.", "The values leave out spin–orbit coupling."], "values": {"mean_charges_e": {"Sc": 1.62, "Ge": -1.94, "P": -1.89, "Te": -1.31}, "mean_basin_volumes_Å3": {"Sc": 11.8, "Ge": 31.8, "P": 29.9, "Te": 36.8}}, "structure": {"cell": {"a": 6.897, "b": 11.942, "c": 7.05, "beta": 109.04}, "sites": [["Sc", "4i", 0.2587, 0, 0.7852], ["Sc", "8j", 0.2364, 0.1652, 0.2138], ["Ge", "4g", 0, 0.3334, 0], ["P", "2a", 0, 0, 0], ["Te", "2d", 0, 0.5, 0.5], ["Te", "4h", 0, 0.1676, 0.5]], "relaxed_in": "r²SCAN", "starting_structure": "a calculated one from the Alexandria database"}, "ground_state": {"method": "r²SCAN", "program": "our DFT code", "energy_above_hull_meV_per_atom": 18, "magnetic_order": "none"}, "run_times": {"this_property": ["Our DFT code, r²SCAN single point with Bader charges (12 atoms, 7×7×7 k-mesh): 21 s on 16 vCPUs (AMD EPYC)."]}}